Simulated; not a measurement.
{"material": "amorphous SiO₂/largely crystalline HfO₂ with an oxide layer of 75% Ti and 25% Pr", "family": "dipole layers between amorphous silica and largely crystalline hafnia", "design": {"dopant": "Ti", "codopant": "Pr", "share": 25}, "added_cations_1e14_per_cm2": {"Pr": 1.81, "Ti": 5.44}, "method": "Learned potentials made this structure. NEP89 quenched the two films, and PET-MAD relaxed them, and then, with every mass set to 25 u, melted the middle of the stack at 5000 K, held it at 3200 K for 4.5 ps, cooled it to 1400 K in 9 ps and then to 100 K, and relaxed it. r²SCAN in our DFT code at 500 eV (PAW, Γ point, dipole correction) then relaxed it for up to 12 steps, towards 0.12 eV/Å. Atoms tagged 0 stayed where the potentials put them, and those tagged 2 moved as one body. The undoped stacks' and crystalline oxides' values were calculated beforehand in our DFT code, with the same PAW files. A threshold shift is the vacuum step of a blank, which is the same stack with a layer of HfO₂, less this stack's. The learned potential is poor for open 4f shells, so it melted La in place of Pr, and only the DFT relaxation tells the two apart. There Pr is trivalent, with its 4f electrons held in the core, so their levels are left out of the gap.", "check_against_measurements": "This method missed its check: for six elements, differences between mean shifts were 0.32 V off, where 0.25 was allowed and predicting no change gives 0.44. That supports a large change's direction, and not its size. The other quantities are unchecked. No measured shift was compared for Pr. Measured with Ti alone, in other stacks: about +0.25 V for 1 nm of its oxide (Maeng et al., Applied Physics Letters 96, 082905, 2010).", "limits": "There is no silicon channel, gate metal or fixed charge, and the layer was put at the interface by hand. The potentials have no explicit long-range electrostatics. PET-MAD's energies favour large dipoles more than r²SCAN's do, so it probably exaggerates differences between layers. The slab's free faces can set its gap. The melt's height is fixed by an assumed volume for each oxide, which the added thickness mostly repeats.", "note": "This is one small glass. Its step scatters from glass to glass by 0.6 to 1.2 V, depending on the layer, so only the mean of many is a prediction. A state's shares are as our DFT code divides it among the atoms, and another division would give other shares.", "caution": "Some of these results are doubtful; see the notes after them.", "zero_of_the_shifts": "The blank only adds HfO₂ to HfO₂, which should shift nothing, yet its vacuum step lies 0.26 ± 0.05 V from that of the stack with no layer, for an unknown cause. So the zero of these shifts is unsure by about that much, and those from the blank were mostly more negative than the measured ones. This layer's mean shift is negative from the blank and positive from the stack with no layer, so the calculation doesn't show which way it moves a threshold.", "threshold_shift_of_all_cells_V": {"mean": -0.144, "standard_error": 0.068, "cells": 127, "mean_from_the_stack_with_no_layer": 0.122}, "r2SCAN": {"vacuum_step_hafnia_less_silica_eV": -3.023, "slab_gap_eV": 2.129, "highest_filled_state_shares": {"Si": 0.04, "O": 0.95, "Hf": 0.0, "Pr": 0.01, "Ti": 0.0}, "lowest_empty_state_shares": {"Si": 0.01, "O": 0.2, "Hf": 0.03, "Pr": 0.0, "Ti": 0.76}, "threshold_shift_V": 1.001, "largest_force_left_eV_per_angstrom": 0.1, "dopants": {"Pr": {"effective_coordination_number": 4.6, "oxygen_bond_angstrom": 2.347, "share_of_its_oxygens_on_Si": 0.75, "share_of_its_oxygens_on_Hf": 0.33}, "Ti": {"effective_coordination_number": 4.09, "oxygen_bond_angstrom": 1.842, "share_of_its_oxygens_on_Si": 0.43, "share_of_its_oxygens_on_Hf": 0.48}}, "Si_O_Si_bridges": 38, "oxygens_on_one_Si": 20, "O_O_bonds": 0}, "structure_from_the_learned_potentials": {"cell_angstrom": [10.5, 10.5, 29.0], "elements": "Si O Si O Si O Si Si O O O Si O Si O O O Si O O O O Si O Si O O O O Si O O O O O O Si Si Si Si Si O O O O O Si O O O O O O O O O Si O O O Si Si O O O Si O Si O O Si Si O O Hf Hf O O Hf O Hf O O O O Hf Hf O Hf O Hf O O Hf O O O O O Hf O Hf O O O O Hf O O O O Hf O O Hf O O Hf Hf O O Hf O Hf Hf O Hf O O O Hf O O O Hf O O O O O O Hf Hf O Pr Pr O O O O Ti Ti O O O O O Ti O O O Ti Ti O O O Ti", "tags": "01010000111111011111110110011001001011101000011110000010000101001101001012122112212112211222111221112121111122121111221112221212122122122212122211111111111111111111111", "positions_angstrom": [[3.743, 9.258, 7.243], [3.986, 1.17, 10.525], [0.996, 9.025, 6.401], [3.695, 3.835, 10.655], [5.669, 6.847, 7.409], [3.729, 0.395, 7.456], [1.188, 6.043, 6.082], [9.689, 3.949, 5.85], [7.828, 9.712, 12.48], [0.208, 3.737, 14.296], [9.238, 6.421, 17.84], [8.727, 1.376, 9.326], [1.594, 7.843, 10.579], [7.803, 2.853, 17.28], [6.398, 7.084, 8.834], [1.332, 8.502, 13.505], [3.059, 9.837, 12.046], [1.759, 8.74, 15.044], [0.265, 4.591, 9.854], [9.097, 0.252, 10.436], [4.281, 8.064, 13.631], [2.422, 7.246, 15.459], [3.985, 4.706, 6.203], [1.319, 6.661, 18.08], [2.59, 0.609, 11.122], [5.349, 4.508, 5.277], [6.988, 3.467, 7.111], [8.611, 2.744, 10.236], [1.764, 1.741, 11.855], [10.188, 5.199, 8.516], [9.614, 4.097, 7.478], [7.433, 5.618, 15.266], [8.946, 6.193, 8.8], [3.477, 3.138, 6.442], [1.362, 3.024, 17.975], [4.702, 2.614, 8.523], [4.451, 9.414, 12.701], [7.002, 8.398, 12.016], [4.593, 2.626, 10.137], [4.295, 1.884, 7.139], [7.406, 3.534, 11.018], [2.595, 9.152, 6.094], [4.532, 5.652, 7.454], [8.241, 4.316, 5.145], [0.747, 9.041, 8.012], [7.851, 2.441, 15.666], [4.011, 4.302, 14.656], [7.751, 7.533, 10.892], [7.583, 3.668, 12.664], [8.18, 1.117, 6.107], [0.695, 7.567, 5.735], [9.844, 1.242, 8.116], [0.072, 10.287, 5.913], [0.232, 5.026, 5.264], [1.693, 10.4, 9.964], [2.716, 5.594, 5.678], [6.854, 4.629, 5.96], [5.634, 1.477, 6.326], [7.288, 1.22, 8.518], [6.071, 2.681, 10.797], [9.772, 1.103, 6.465], [9.313, 10.13, 11.919], [5.046, 8.304, 6.906], [3.22, 8.6, 8.636], [7.242, 5.021, 10.402], [7.614, 6.431, 9.701], [6.85, 6.189, 6.469], [1.764, 8.921, 9.319], [0.929, 5.877, 7.693], [10.278, 2.436, 5.666], [0.859, 7.824, 12.069], [7.044, 1.832, 7.022], [3.938, 9.992, 18.176], [3.028, 3.081, 21.842], [5.275, 1.114, 18.342], [1.78, 6.573, 23.429], [5.883, 4.828, 23.852], [6.897, 4.784, 19.913], [2.714, 10.083, 19.772], [0.633, 4.824, 23.855], [1.78, 3.076, 23.428], [4.224, 1.201, 20.17], [8.278, 3.075, 21.843], [6.387, 9.804, 18.934], [5.319, 7.85, 16.215], [9.692, 8.324, 22.324], [7.03, 3.076, 23.429], [4.437, 3.032, 18.428], [2.875, 3.083, 19.728], [0.635, 8.324, 23.849], [4.442, 8.328, 22.324], [5.557, 10.077, 22.039], [4.144, 4.896, 20.208], [6.873, 3.86, 14.465], [7.277, 1.628, 18.252], [0.635, 1.326, 23.852], [8.277, 6.579, 21.842], [9.488, 1.186, 20.109], [9.648, 5.07, 20.089], [5.161, 8.314, 18.148], [3.076, 4.829, 23.801], [8.112, 6.32, 19.748], [0.306, 6.572, 22.039], [3.878, 6.517, 18.157], [2.78, 9.982, 15.229], [1.485, 8.345, 19.894], [8.216, 10.193, 19.657], [9.316, 10.133, 17.984], [0.308, 3.076, 22.038], [3.026, 10.075, 21.841], [1.3, 10.176, 18.257], [9.692, 4.824, 22.326], [0.097, 1.438, 16.305], [4.954, 2.961, 14.496], [0.185, 8.527, 18.191], [5.208, 5.318, 14.11], [8.327, 1.329, 23.8], [1.779, 10.074, 23.426], [0.165, 4.812, 18.377], [1.69, 1.424, 19.926], [4.112, 8.249, 20.118], [9.693, 1.326, 22.325], [5.884, 1.326, 23.854], [7.028, 6.577, 23.428], [5.49, 4.917, 18.606], [3.077, 8.326, 23.799], [2.661, 6.65, 19.835], [3.076, 1.328, 23.794], [9.145, 8.35, 19.913], [8.324, 4.827, 23.797], [4.442, 4.827, 22.325], [1.701, 4.792, 19.742], [8.328, 8.326, 23.801], [8.276, 10.078, 21.843], [0.183, 1.356, 18.453], [5.556, 3.076, 22.04], [3.027, 6.576, 21.842], [5.885, 8.329, 23.851], [2.65, 4.688, 13.893], [0.304, 10.075, 22.039], [2.611, 2.274, 15.305], [4.444, 1.326, 22.323], [7.03, 10.076, 23.43], [5.556, 6.578, 22.037], [1.644, 3.961, 11.445], [9.02, 0.018, 15.177], [9.296, 3.278, 17.832], [10.051, 8.695, 11.734], [5.541, 8.956, 11.589], [4.938, 0.15, 13.658], [2.625, 6.041, 16.718], [8.621, 6.778, 15.999], [3.883, 4.782, 16.236], [10.049, 6.488, 14.953], [0.503, 8.853, 16.108], [8.166, 8.444, 15.899], [6.698, 4.026, 17.25], [3.979, 0.916, 15.017], [9.876, 0.452, 13.176], [5.098, 0.935, 16.378], [6.502, 6.879, 18.591], [0.821, 5.417, 14.264], [5.546, 7.146, 14.532], [1.177, 4.874, 16.314], [6.871, 7.537, 13.394], [0.779, 6.23, 12.523], [1.069, 2.892, 15.827]]}, "structure_after_r2SCAN": {"cell_angstrom": [10.5, 10.5, 29.0], "elements": "Si O Si O Si O Si Si O O O Si O Si O O O Si O O O O Si O Si O O O O Si O O O O O O Si Si Si Si Si O O O O O Si O O O O O O O O O Si O O O Si Si O O O Si O Si O O Si Si O O Hf Hf O O Hf O Hf O O O O Hf Hf O Hf O Hf O O Hf O O O O O Hf O Hf O O O O Hf O O O O Hf O O Hf O O Hf Hf O O Hf O Hf Hf O Hf O O O Hf O O O Hf O O O O O O Hf Hf O Pr Pr O O O O Ti Ti O O O O O Ti O O O Ti Ti O O O Ti", "tags": "01010000111111011111110110011001001011101000011110000010000101001101001012122112212112211222111221112121111122121111221112221212122122122212122211111111111111111111111", "positions_angstrom": [[3.743, 9.258, 7.243], [4.005, 1.138, 10.487], [0.996, 9.025, 6.401], [3.709, 3.805, 10.666], [5.669, 6.847, 7.409], [3.729, 0.395, 7.456], [1.188, 6.043, 6.082], [9.689, 3.949, 5.85], [7.878, 9.682, 12.5], [0.085, 3.671, 13.997], [9.099, 6.313, 17.559], [8.719, 1.378, 9.301], [1.582, 7.811, 10.472], [7.687, 2.746, 17.024], [6.398, 7.084, 8.834], [1.326, 8.429, 13.3], [3.065, 9.746, 11.884], [1.696, 8.751, 14.82], [0.245, 4.557, 9.84], [9.043, 0.221, 10.384], [4.266, 7.995, 13.399], [2.388, 7.282, 15.27], [3.985, 4.706, 6.203], [1.181, 6.61, 17.768], [2.603, 0.583, 11.064], [5.349, 4.508, 5.277], [6.988, 3.467, 7.111], [8.622, 2.737, 10.219], [1.843, 1.68, 11.911], [10.188, 5.199, 8.516], [9.614, 4.097, 7.478], [7.225, 5.598, 15.074], [8.946, 6.193, 8.8], [3.477, 3.138, 6.442], [1.246, 2.987, 17.695], [4.702, 2.614, 8.523], [4.468, 9.358, 12.512], [7.042, 8.395, 11.945], [4.603, 2.605, 10.128], [4.295, 1.884, 7.139], [7.406, 3.524, 10.97], [2.595, 9.152, 6.094], [4.532, 5.652, 7.454], [8.241, 4.316, 5.145], [0.747, 9.041, 8.012], [7.775, 2.277, 15.436], [3.896, 4.246, 14.392], [7.802, 7.516, 10.858], [7.589, 3.639, 12.616], [8.18, 1.117, 6.107], [0.695, 7.567, 5.735], [9.844, 1.242, 8.116], [0.072, 10.287, 5.913], [0.232, 5.026, 5.264], [1.66, 10.421, 9.92], [2.716, 5.594, 5.678], [6.854, 4.629, 5.96], [5.634, 1.477, 6.326], [7.288, 1.22, 8.518], [6.078, 2.651, 10.792], [9.772, 1.103, 6.465], [9.341, 10.103, 11.837], [5.046, 8.304, 6.906], [3.22, 8.6, 8.636], [7.213, 5.013, 10.38], [7.613, 6.417, 9.676], [6.85, 6.189, 6.469], [1.765, 8.936, 9.28], [0.929, 5.877, 7.693], [10.278, 2.436, 5.666], [0.807, 7.767, 11.9], [7.044, 1.832, 7.022], [3.81, 9.951, 17.855], [2.879, 3.023, 21.504], [5.151, 1.056, 18.046], [1.63, 6.515, 23.09], [5.733, 4.77, 23.514], [6.797, 4.663, 19.482], [2.582, 10.03, 19.442], [0.483, 4.766, 23.517], [1.63, 3.018, 23.09], [4.089, 1.153, 19.855], [8.128, 3.017, 21.505], [6.25, 9.746, 18.621], [5.243, 7.79, 15.953], [9.542, 8.266, 21.986], [6.88, 3.018, 23.091], [4.296, 2.969, 18.103], [2.737, 3.032, 19.39], [0.486, 8.266, 23.511], [4.292, 8.27, 21.986], [5.407, 10.019, 21.701], [4.034, 4.842, 19.864], [6.738, 3.786, 14.337], [7.164, 1.558, 18.038], [0.485, 1.268, 23.513], [8.127, 6.521, 21.504], [9.365, 1.14, 19.804], [9.515, 5.004, 19.792], [5.032, 8.265, 17.848], [2.926, 4.771, 23.462], [7.971, 6.244, 19.413], [0.156, 6.514, 21.701], [3.742, 6.477, 17.849], [2.71, 9.992, 14.992], [1.344, 8.294, 19.572], [8.079, 10.169, 19.314], [9.201, 10.125, 17.669], [0.158, 3.018, 21.7], [2.877, 10.017, 21.503], [1.17, 10.124, 17.958], [9.543, 4.766, 21.987], [-0.004, 1.393, 16.036], [4.815, 2.884, 14.243], [0.039, 8.488, 17.876], [5.105, 5.217, 13.814], [8.177, 1.271, 23.462], [1.629, 10.016, 23.088], [0.034, 4.756, 18.086], [1.571, 1.37, 19.622], [3.97, 8.201, 19.804], [9.543, 1.268, 21.987], [5.735, 1.268, 23.516], [6.879, 6.519, 23.089], [5.343, 4.852, 18.238], [2.927, 8.268, 23.461], [2.517, 6.605, 19.508], [2.927, 1.27, 23.456], [8.995, 8.303, 19.571], [8.174, 4.769, 23.459], [4.292, 4.769, 21.987], [1.574, 4.751, 19.446], [8.178, 8.268, 23.462], [8.127, 10.02, 21.505], [0.072, 1.313, 18.16], [5.406, 3.018, 21.702], [2.878, 6.518, 21.504], [5.736, 8.271, 23.513], [2.524, 4.697, 13.687], [0.154, 10.017, 21.701], [2.518, 2.27, 15.047], [4.295, 1.268, 21.985], [6.881, 10.018, 23.092], [5.406, 6.52, 21.699], [1.638, 3.875, 11.386], [8.901, -0.02, 14.961], [9.163, 3.214, 17.56], [10.01, 8.65, 11.603], [5.618, 8.968, 11.443], [4.93, 0.109, 13.461], [2.504, 5.989, 16.429], [8.462, 6.74, 15.758], [3.82, 4.755, 15.973], [9.899, 6.458, 14.724], [0.404, 8.833, 15.831], [8.089, 8.424, 15.809], [6.54, 3.878, 16.868], [3.909, 0.917, 14.735], [9.962, 0.426, 13.053], [5.032, 0.917, 16.098], [6.352, 6.82, 18.31], [0.647, 5.371, 14.024], [5.474, 7.03, 14.307], [1.052, 4.819, 16.018], [6.87, 7.518, 13.304], [0.664, 6.172, 12.325], [0.943, 2.835, 15.51]]}, "notes_on_the_results": {"known_limit": "Where our DFT code holds a lanthanide's 4f shell in the core, it uses pslibrary's PAW files with an added f projector. That projector was set by agreement with VASP, so a repeat in VASP isn't wholly independent. "}, "run_times": ["melt and quench of 2 cells with the learned potential PET-MAD, 64 runs (167 atoms): 2,218 to 6,392 s each on 4 vCPUs (AMD EPYC, Intel Xeon).", "r²SCAN relaxation in our DFT code, 128 runs (167 atoms): 130 to 1,013 s each on 16 vCPUs (AMD EPYC, Intel Xeon).", "HSE06 single point in our DFT code, 4 runs (167 atoms): 500 to 757 s each on 16 vCPUs (AMD EPYC)."]}